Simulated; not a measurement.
{"formula": "Pd6Au2Si", "space_group": "Amm2", "property": "band gap", "method": {"name": "HSE06, without phonons or spin–orbit coupling", "program": "dft", "known_error": "In our tests HSE06 closed several narrow gaps, of up to 0.3 eV, and an optical one of 0.75 eV. A zero can also be false where the real crystal has a lower symmetry."}, "values": {"band_gap_eV": 0.0, "band_gap_with_spin_orbit_eV": null}, "structure": {"cell": {"a": 2.87, "b": 12.833, "c": 7.549}, "sites": [["Pd", "2a", 0, 0, 0], ["Pd", "2b", 0.5, 0, 0.3325], ["Pd", "4d", 0, 0.1177, 0.582], ["Pd", "4e", 0.5, 0.1751, 0.8943], ["Au", "4d", 0, 0.1755, 0.2154], ["Si", "2b", 0.5, 0, 0.7434]], "relaxed_in": "r²SCAN", "starting_structure": "a calculated one from the Alexandria database"}, "ground_state": {"method": "r²SCAN", "program": "dft", "energy_above_hull_meV_per_atom": 42, "band_gap_eV": 0.0, "band_gap_with_spin_orbit_eV": 0.0, "magnetic_order": "none"}, "notes_on_the_results": {"notes": ["HSE06 with spin–orbit coupling wasn't run, since so plain a metal would have no gap with it either."]}, "run_times": {"this_property": ["HSE06 single point with band energies (9 atoms, 150 k-points, bands at 9 k-points): 62 s on 16 vCPUs (AMD EPYC)."]}}